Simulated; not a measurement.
{"formula": "Rb4Ag3F10", "space_group": "I4/mmm", "property": "magnetic ordering temperature, exchange couplings and magnons", "method": {"name": "r²SCAN linear response, with a classical Monte Carlo", "program": "The DFT code and UppASD 6.0.2"}, "notes": ["These values belong to the calculated collinear order, which may well not be the real one, and another order would have others.", "The spins are turned slightly, with all the electrons free to relax, and the energy is mapped on E = −Σ J e·e over pairs of unit vectors, so a positive J favours parallel spins.", "The Curie–Weiss temperature is much rougher than an ordering temperature, and can have the wrong sign where couplings compete.", "A coupling's neighbours are the number of such pairs that an atom of its first site has, on average.", "An element's sites are numbered as they come in the structure.", "The remaining notes are on the crystal's structure and ground state.", "Without a U, r²SCAN can turn an insulating oxide or halide with moments into a metal.", "r²SCAN can give a metal moments that are too large, or that the real one lacks, and can choose the wrong order."], "caution": "Some of these results are doubtful; see the notes after them.", "structure": {"cell": {"a": 4.366, "c": 31.028}, "sites": [["Rb", "4e", 0, 0, 0.2983], ["Rb", "4e", 0, 0, 0.4313], ["Ag", "2a", 0, 0, 0], ["Ag", "4e", 0, 0, 0.1395], ["F", "4c", 0, 0.5, 0], ["F", "4e", 0, 0, 0.0698], ["F", "4e", 0, 0, 0.2099], ["F", "8g", 0, 0.5, 0.138]], "relaxed_in": "r²SCAN", "starting_structure": "a calculated one from the Alexandria database"}, "values": {"curie_temperature_K": null, "mean_field_temperature_K": 76, "curie_weiss_temperature_K": 57, "model_keeps_the_order": true, "magnon_bandwidth_meV": 248, "mean_spins_with_what_they_induce_μB": {"Ag1": 0.18, "Ag2": 0.58}, "chief_couplings": [{"pair": "Ag1–Ag2", "distance_Å": 4.33, "neighbours": 2, "spins": "opposed", "J_meV": -0.08}, {"pair": "Ag1–Ag2", "distance_Å": 6.15, "neighbours": 8, "spins": "opposed", "J_meV": -1.51}, {"pair": "Ag2–Ag2", "distance_Å": 4.37, "neighbours": 4, "spins": "parallel", "J_meV": 5.68}, {"pair": "Ag2–Ag2", "distance_Å": 6.17, "neighbours": 4, "spins": "parallel", "J_meV": -1.93}, {"pair": "Ag2–Ag2", "distance_Å": 8.66, "neighbours": 1, "spins": "parallel", "J_meV": -3.89}, {"pair": "Ag2–Ag2", "distance_Å": 8.73, "neighbours": 4, "spins": "parallel", "J_meV": -2.59}, {"pair": "Ag2–Ag2", "distance_Å": 9.7, "neighbours": 4, "spins": "parallel", "J_meV": 3.19}, {"pair": "Ag2–Ag2", "distance_Å": 12.3, "neighbours": 4, "spins": "parallel", "J_meV": 0.97}]}, "ground_state": {"method": "r²SCAN", "program": "dft", "energy_above_hull_meV_per_atom": 2, "magnetic_order": "ferrimagnetic", "kind_of_order_is_decided_in_this_method": false}, "notes_on_the_results": {"notes": ["An oxide or a halide without a gap is often a false metal, whose couplings can be far from the real crystal's.", "In this calculation it is a metal. Divalent silver is like divalent copper, for which KCuF₃ came out over four times too warm, and it has hardly been tested here.", "All of one atom's couplings add up to: Ag1 +7.33, Ag2 +22.3 meV. In such a sum each counts as positive where it favours this order. The model fades them out between 12 and 24 Å, and each sum is of the faded ones, though the chief couplings are given whole. In the model, parallel spins lie 5.7 meV per spin above this order, with the structure held.", "This order isn't quite stable in the model, but cooling it in UppASD finds nothing that is lower by a thousandth of its energy. But the DFT code, with all the couplings that its k-mesh gives and none faded out, warned that the order is unstable. So it is doubtful that the order holds, though the model keeps it.", "In a classical Monte Carlo (UppASD) it orders at 31 K, against 76 K in mean field. In two directions or three the order has next to no stiffness against a slow twist, since its couplings are weak there, or cancel. The Monte Carlo's figure then rests on what little holds the order together, and on the shape of the sample that was simulated, so it isn't given as a value. Whether and where the real crystal orders would also depend on quantum fluctuations and on the anisotropy, which is left out. In a ferrimagnet the Curie–Weiss temperature describes only the susceptibility far above the transition, and says little about the transition itself.", "The magnons are from linear spin-wave theory without anisotropy, and the long waves depend too much on distant couplings to be settled. The higher magnons would be broadened by the electrons' spin flips. The model holds these small moments at a fixed size, so its magnons may be far off.", "The response is on a k-mesh of 288 points, with a smearing of 0.1 eV.", "A metal's distant couplings converge slowly. In our test on 142 metals of up to 16 atoms, by the force theorem, a k-mesh 1.5 times as fine, with the couplings faded out by 36 Å, changed the mean-field temperature by a median 1%. It changed those stiffnesses and magnon speeds that we would give as values by a median 3%, and one in ten by over 14%, and it reversed the order's stability against small turns in 9 of the metals.", "The remaining notes are on the crystal's structure and ground state.", "The magnetic order is undecided, since the lowest states are too close to rank with confidence."]}, "run_times": {"this_property": ["r²SCAN single point (17 atoms, 49 k-points, spin-polarised, light settings): 21 s on 4 vCPUs (Intel Xeon).", "r²SCAN single point with exchange couplings (17 atoms, 288 k-points, spin-polarised): 9.1 min on 4 vCPUs (Intel Xeon).", "UppASD, classical Heisenberg Monte Carlo temperature scan with the model's ground state and spin waves (3 spins and 896 couplings per cell, supercells of some thousands of spins): 14 min on 2 vCPUs (AMD EPYC).", "Together these used 66 vCPU-minutes."]}}